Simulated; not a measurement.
{"formula": "Cu2CdSiTe2Se2", "space_group": "Fmm2", "property": "lattice thermal conductivity", "of": {"temperature_K": 600}, "method": {"name": "the phonons' Boltzmann equation with three-phonon, four-phonon and isotope scattering, and wave-like tunnelling between branches, on forces from r²SCAN+rVV10", "program": "The DFT code, phono3py 4.13 and FourPhonon 1.3, with our own scripts for the force constants", "known_error": "In our test of r²SCAN near 300 K on 7 crystals with such strongly damped phonons, it was typically a factor of 1.4 from the measured value, and mostly too low."}, "notes": ["Te and Se are ordered here on sites with like surroundings, over which a real sample may mix them at random. The conductivity is the ordered model's. Scattering by disorder is left out, so the disordered alloy's may be several times lower, above all where it mixes unlike masses.", "The conductivity is a mean over directions, for the perfect lattice as it is at 0 K, whether or not that survives to this temperature.", "The force constants were fitted to the forces in 178 randomly displaced supercells, with Born charges found by perturbation theory with r²SCAN.", "The strongest bonds set the cubic forces' share, which says little of a loosely held atom.", "The carriers' medians are weighted by the heat that each mode carries, and that of the free path needn't be the product of the other two. These medians follow whichever modes still carry the heat, so more scattering can raise them.", "Branches are counted from the lowest at each wavevector.", "The phonons' mesh has 1,260 wavevectors, and a listed mode's share of the heat is that of all its equivalent wavevectors together. The modes nearest Γ also stand for the longer waves that the mesh misses, so their shares, and those of the lowest frequencies, depend on the mesh. The four-phonon rates are sampled at random, so the lifetime and share of a mode that is scattered mostly that way can be far off.", "Tunnelling between branches is in the conductivity, and is left out of the shares of the heat and of the medians.", "The grains' walls are taken to scatter every phonon. The values by axis within one grain have the bulk crystal's tunnelling.", "Wavevectors q are in the reciprocal axes of the conventional cell.", "The values leave out spin–orbit coupling.", "The remaining notes are on the crystal's structure and ground state.", "r²SCAN+rVV10 puts Cu's and Ag's filled d levels too high, so such a compound's gap is typically 0.6 to 1.1 eV too narrow, and can close."], "caution": "Some of these results are doubtful; see the notes after them.", "structure": {"cell": {"a": 8.347, "b": 8.419, "c": 11.27}, "sites": [["Cu", "8b", 0.25, 0.25, 0], ["Cd", "4a", 0, 0, 0.2271], ["Si", "4a", 0, 0, 0.7296], ["Te", "8c", 0, 0.2308, 0.8715], ["Se", "8d", 0.2215, 0, 0.6047]], "relaxed_in": "r²SCAN+rVV10", "starting_structure": "a calculated one from the Open Quantum Materials Database"}, "values": {"conductivity_W_per_m_K": 1.5, "conductivity_by_axis_W_per_m_K": {"a": 1.6, "b": 1.5, "c": 1.3}, "isotopically_pure_conductivity_W_per_m_K": 1.5, "conductivity_in_100_nm_grains_W_per_m_K": 0.99, "conductivity_by_axis_within_one_100_nm_grain_W_per_m_K": {"a": 1.1, "b": 1.0, "c": 0.8}, "frequency_below_which_heat_is_carried_in_100_nm_grains_cm-1": {"50%": 33, "90%": 81}, "percent_of_heat_by_the_lowest_three_branches_in_100_nm_grains": 72, "lattice_thermal_diffusivity_mm2_per_s": 0.9, "isochoric_heat_capacity_MJ_per_m3_K": 1.65, "heat_carriers": {"median_free_path_nm": 45, "median_speed_km_per_s": 1.9, "median_lifetime_ps": 21, "percent_of_heat_capacity_that_carries_half_the_heat": 0.37}, "frequency_below_which_heat_is_carried_cm-1": {"50%": 26, "90%": 68}, "percent_of_heat_by_frequency_cm-1": {"0 to 20": 31, "20 to 30": 30, "30 to 40": 16, "40 to 50": 7, "50 to 60": 5, "60 to 70": 3, "70 to 80": 3, "80 to 90": 1, "90 to 100": 2, "over 100": 4}, "percent_of_heat_by_branch": {"1": 30, "2": 32, "3": 19, "4": 2, "5": 5, "6": 4, "7 to 24": 9}, "modes_that_carry_the_most_heat": [{"branch": 3, "at": "q = (0, 0, 1/5)", "equivalent_wavevectors": 2, "frequency_cm-1": 22, "speed_km_per_s": 3.6, "lifetime_ps": 53, "percent_of_heat": 3.6}, {"branch": 3, "at": "q = (0, 1/7, 0)", "equivalent_wavevectors": 2, "frequency_cm-1": 24, "speed_km_per_s": 4.1, "lifetime_ps": 39, "percent_of_heat": 3.2}, {"branch": 2, "at": "q = (0, 1/7, 0)", "equivalent_wavevectors": 2, "frequency_cm-1": 15, "speed_km_per_s": 2.5, "lifetime_ps": 94, "percent_of_heat": 2.9}, {"branch": 2, "at": "q = (0, 0, 1/5)", "equivalent_wavevectors": 2, "frequency_cm-1": 14, "speed_km_per_s": 2.2, "lifetime_ps": 99, "percent_of_heat": 2.6}, {"branch": 3, "at": "q = (1/9, 1/7, 0)", "equivalent_wavevectors": 4, "frequency_cm-1": 28, "speed_km_per_s": 3.7, "lifetime_ps": 23, "percent_of_heat": 2.5}, {"branch": 2, "at": "q = (1/9, 0, 0)", "equivalent_wavevectors": 2, "frequency_cm-1": 11, "speed_km_per_s": 2.5, "lifetime_ps": 120, "percent_of_heat": 2.5}, {"branch": 2, "at": "q = (1/9, 1/7, 1/5)", "equivalent_wavevectors": 8, "frequency_cm-1": 22, "speed_km_per_s": 2.3, "lifetime_ps": 32, "percent_of_heat": 2.4}, {"branch": 2, "at": "q = (1/9, 0, 1/5)", "equivalent_wavevectors": 4, "frequency_cm-1": 15, "speed_km_per_s": 2.0, "lifetime_ps": 68, "percent_of_heat": 2.3}], "heat_capacity_weighted_anharmonic_linewidth_percent_of_frequency": 7.0, "that_linewidth_without_four_phonon_scattering_percent": 4.4, "cubic_forces_at_classical_thermal_displacements_percent_of_harmonic": 30, "four_phonon_percent_of_heat_carrying_phonons_scattering": 26, "tunnelling_percent_of_conductivity": 10}, "ground_state": {"method": "r²SCAN+rVV10", "program": "dft", "energy_above_hull_meV_per_atom": 32, "magnetic_order": "none"}, "notes_on_the_results": {"notes": ["The conductivity would be 36% higher without four-phonon scattering, and unchanged in the relaxation-time approximation.", "Our own correction for the longest sound waves, which phono3py's mesh samples poorly, gives 15% of the conductivity.", "Tunnelling isn't calculated again for the mean values without four-phonon scattering, with one isotope of each element and in grains, but is held at 0.14 W/(m K).", "By the fitted force constants, the lowest optical mode at Γ is 40 cm⁻¹, moving the atoms mostly along a, with 42% of its kinetic energy on Cd, 20% on Te, 19% on Se and 18% on Cu; and the lowest mode of the waves that double the cell, at the zone-boundary point q = (0, 1, 0), is 33 cm⁻¹, with 44% of its kinetic energy on Cu, 43% on Te and 13% on Se. Under 40 cm⁻¹ the fit can be off by tens of cm⁻¹, and can hide a weak instability.", "At 600 K its phonons are strongly damped. Heat then also shifts their frequencies, which is left out, and can change the value by a third or more.", "A separate calculation of its harmonic spectrum, by frozen waves, found no imaginary mode at its own wavevectors."]}, "run_times": {"this_property": ["Drawing of randomly displaced supercells: 2 s on 4 vCPUs (AMD EPYC).", "r²SCAN+rVV10 single point, 144 runs: from 9 s (32 atoms, 2×2×2 k-mesh) to 37 s (40 atoms, 16 k-points) on 16 vCPUs (AMD EPYC), summing to 37 min.", "r²SCAN+rVV10 single point, 38 runs (24 atoms): from 27 s (9 k-points) to 34 s (12 k-points) on 4 vCPUs (AMD EPYC), summing to 20 min.", "r²SCAN DFPT permittivity and Born charges with their ground state (8 atoms, 200 k-points, further k-points of its own for the field's response): 70 s on 16 vCPUs (AMD EPYC).", "phono3py and FourPhonon, phonon Boltzmann transport with three-phonon scattering and randomly sampled four-phonon processes, after a fit of force constants to given forces (8 atoms, 1,260 three-phonon q-points): 3.5 min on 16 vCPUs (AMD EPYC).", "Together these used 12 vCPU-hours."]}}